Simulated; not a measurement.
{"formula": "TaNbC2", "space_group": "R-3m", "property": "electric field gradients and quadrupole couplings", "method": {"name": "r²SCAN", "program": "dft", "known_error": "In our tests on 74 crystals, 83 quadrupole couplings of various elements lay typically 10% from the measured ones, and within 25% four times in five, though small ones can be far off."}, "notes": ["The gradients are for atoms at rest. Vzz is the tensor's principal value of largest size. A coupling is the size of eQVzz/h, for the isotope's tabulated quadrupole moment Q (Stone, IAEA, INDC(NDS)-0833, 2021).", "Spin–orbit coupling is left out, which can move the gradients at and beside Ta. In our tests it moved some heavy elements' by next to nothing, and Bi's in Bi₂Se₃ by over half."], "caution": "Some of these results are doubtful; see the notes after them.", "values": {"sites": {"Ta": {"Vzz_1e21_V_per_m2": 0.69, "asymmetry": 0.0, "isotope": "181Ta", "quadrupole_coupling_size_MHz": 52.7, "highest_NQR_line_MHz": 11.3}, "Nb": {"Vzz_1e21_V_per_m2": -0.24, "asymmetry": 0.0, "Vzz_axis": "along c", "isotope": "93Nb", "quadrupole_coupling_size_MHz": 1.85, "highest_NQR_line_MHz": 0.308}, "C": {"Vzz_1e21_V_per_m2": 0.01}}}, "structure": {"cell": {"a": 3.162, "c": 15.501}, "sites": [["Ta", "3a", 0, 0, 0], ["Nb", "3b", 0, 0, 0.5], ["C", "6c", 0, 0, 0.2516]], "relaxed_in": "r²SCAN", "starting_structure": "a calculated one from the Materials Project"}, "ground_state": {"method": "r²SCAN", "program": "dft", "energy_above_hull_meV_per_atom": 18, "magnetic_order": "none"}, "notes_on_the_results": {"notes": ["By Löwdin's projections, Nb's d orbitals hold 3.94 electrons, and dxy + dx²−y² − (dxz + dyz)/2 − dz² is 0.00, with z along the axis of Vzz. These counts move charge from anions to cations, so they compare only between sites with like neighbours, and to about 0.03 electron. A positive imbalance makes Vzz more positive, but uneven p orbitals, which aren't counted, often outweigh it.", "At Ta and C, a coarser mesh of k-points may change the gradient by up to a quarter, or by 0.04 × 10²¹ V/m² where it is small.", "At C the asymmetry comes out as 0.00. Only Vzz is given as a value, and it shows only that the gradient is near zero, since in a metal so small a one may be mostly the k-mesh's noise.", "The remaining notes are on the crystal's structure and ground state.", "The crystal lies 18 meV per atom above another structure of this formula, one from our own calculations in space group P6_3/mmc."]}, "run_times": {"this_property": ["r²SCAN single point with electric field gradients (4 atoms, 23,328 k-points): 9 s on 16 vCPUs (AMD EPYC).", "r²SCAN single point with electric field gradients (4 atoms, 8,788 k-points): 15 s on 4 vCPUs (AMD EPYC).", "r²SCAN single point (4 atoms, 5,324 k-points): 11 s on 4 vCPUs (AMD EPYC).", "Together these used 4.1 vCPU-minutes."]}}